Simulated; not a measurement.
{"formula": "EuOF", "space_group": "R-3m", "property": "electric field gradients and quadrupole couplings", "method": {"name": "r²SCAN", "program": "dft", "known_error": "In our tests on 74 crystals, none a known magnet or with a U, 83 quadrupole couplings lay typically 10% from the measured ones, but small ones can be far off, and in four salts with nearly degenerate d orbitals Fe's Mössbauer splittings were mostly 1.6 to 3 times too large."}, "notes": ["The gradients are for atoms at rest. Vzz is the tensor's principal value of largest size. A coupling is the size of eQVzz/h, for the isotope's tabulated quadrupole moment Q (Stone, IAEA, INDC(NDS)-0833, 2021).", "Spin–orbit coupling is left out, which can move the gradients at and beside Eu. In our tests it moved some heavy elements' by next to nothing, and Bi's in Bi₂Se₃ by over half.", "The gradients are those of the magnetic state, whose order, uneven filling of the orbitals or slight distortion can give a site a gradient or an asymmetry that the structure's symmetry forbids. Where it makes a site's atoms differ, the largest is given. An NQR line leaves out the hyperfine field of that order, which would split it.", "The remaining notes are on the crystal's structure and ground state.", "r²SCAN puts Eu's filled 4f levels too high, which narrows the gap of a compound of divalent Eu or closes it, and its volume can be 5% too small. It also binds trivalent Eu too weakly, by about 0.6 eV for each Eu atom beyond its usual error, in our test against measurement.", "Beside the open 4f shell of trivalent Ce, Eu or Yb, the gap in r²SCAN usually opens at the 4f levels, and was 4 to 8 times too narrow in our tests on five oxides.", "r²SCAN can choose the wrong magnetic order, or give one to a crystal that really has none."], "caution": "The crystal's structure or ground state is in some doubt; see the notes after the results.", "values": {"sites": {"Eu": {"Vzz_1e21_V_per_m2": null}, "O": {"Vzz_1e21_V_per_m2": -0.162, "asymmetry": 0.0, "Vzz_axis": "along c (towards a neighbouring Eu)", "isotope": "17O", "quadrupole_coupling_size_MHz": 0.1, "highest_NQR_line_MHz": 0.03}, "F": {"Vzz_1e21_V_per_m2": 1.28, "asymmetry": 0.0}}}, "structure": {"cell": {"a": 3.892, "c": 19.261}, "sites": [["Eu", "6c", 0, 0, 0.2421], ["O", "6c", 0, 0, 0.1224], ["F", "6c", 0, 0, 0.3705]], "relaxed_in": "r²SCAN", "starting_structure": "a calculated one from the Materials Project"}, "ground_state": {"method": "r²SCAN", "program": "dft", "energy_above_hull_meV_per_atom": 0, "magnetic_order": "antiferromagnetic", "kind_of_order_is_decided_in_this_method": false}, "notes_on_the_results": {"notes": ["In 10²¹ V/m², Vzz comes out as +3.91 (asymmetry 0.00) at Eu. That isn't given as a value, since the f shell isn't half full, and this calculation can't be relied on for which of its orbitals are filled.", "By Löwdin's projections, O's p orbital along the axis of Vzz holds 1.64 electrons, and the two across it 1.63 each on average. These counts move charge from anions to cations, so they compare only between sites with like neighbours, and to about 0.03 electron. In our tests an imbalance of under 0.2 electron followed the gradient poorly.", "The remaining notes are on the crystal's structure and ground state.", "Its Eu has a moment of about 6 μB, which marks it as trivalent, or nearly so. The real trivalent ion has no moment in its ground state, since its orbital moment, which is left out here, cancels its spin. r²SCAN also puts its one empty majority-spin 4f level at or just above the Fermi level, which closes any real gap or makes it far too narrow.", "The magnetic order is undecided, since the lowest states are too close to rank with confidence.", "The gap depends on the order: in r²SCAN and on the same k-points, another state, with a net moment of 6.0 μB per formula unit, has a gap that is 0.15 eV narrower."]}, "run_times": {"this_property": ["r²SCAN single point with electric field gradients (12 atoms, 256 k-points, spin-polarised): 21 s on 4 vCPUs (AMD EPYC).", "r²SCAN single point (12 atoms, 256 k-points, spin-polarised): 26 s on 4 vCPUs (AMD EPYC).", "Together these used 3.1 vCPU-minutes."]}}